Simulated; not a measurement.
{"material": "amorphous Ba₀.₈Zr₀.₂O₁.₂ on monolayer WSe₂", "family": "amorphous insulators on monolayer channels", "design": {"channel": "WSe2", "host": "Ba", "guest": "Zr", "share": 0.2, "nitrogen": 0}, "what": "one periodic stack of amorphous Ba₀.₈Zr₀.₂O₁.₂ and monolayer WSe₂, with two interfaces", "formula": "Ba40W12Zr10H8O64Se24", "method": "A stack is periodic, with one perfect trigonal prismatic sheet of 12 formula units between the two faces of a film of the insulator. The film was melted and quenched alone by the learned potential PET-MAD, with every mass set to 25 u, and four hydrogens on each face, which extra anions balance (two H₂O in an oxide). Restraints kept it within 21 Å, the anions apart, and each hydrogen on an anion near its face. That potential, with D3's dispersion, laid the sheet on the film and set the stack's height. Then r²SCAN+rVV10 relaxed its atoms for up to about eight steps at Γ, and r²SCAN at one other k-point lined up the sheet and the film's middle by the potentials at their atoms. The insulator's edges are medians over 6 cells of the glass alone, which PET-MAD quenched and r²SCAN relaxed. They are from PBE0 with 1/ε∞ of exact exchange, in one snapshot of PET-MAD's zero-point and 300 K vibrations. The sheet is cut from the 2H crystal, as r²SCAN+rVV10 relaxes that. Its edges are the free sheet's in HSE06, each moved as spin–orbit coupling moves r²SCAN's. The code is our DFT code, but for the crystal, the spin–orbit shifts and the glass's ε∞, which are VASP's.", "check_against_measurements": {"summary": "This method failed its check, against 20 barriers for holes by photoemission on MoS₂ and WS₂ of one or more layers. A change of insulator was 1.31 eV off (root mean square), where 0.5 was allowed and predicting no change gives 1.28. The values were 1.0 eV off, and the worst, one each of TiO₂ and ZnO, 2.5 eV. Three changes of channel on silica were 0.95 eV off, against 0.57. Six conduction edges by internal photoemission were from 0.4 eV too low to 1.4 eV too high. These figures are from before hydrogen was tethered to the anions in the melt. The channel's gap, which the barrier for electrons subtracts, is unchecked, as are the density, the permittivity and the bonds.", "properties": {}}, "caveats": ["The barriers rest on the dipoles of the film's faces, which the potential and the assumed amount of hydrogen set, and the standard errors leave that out. The potential feels no long-range field, and nothing keeps a film unpolarised. So a stack's barriers are for the film's middle, between faces whose own can differ by 2 eV. An insulator that is grown on a sheet may meet it quite differently, and its screening of the sheet's gap isn't included.", "A stack has a gap if r²SCAN gives it over 0.3 eV at its one k-point. The others are averaged in, and the mean is unsound if they are the majority.", "By our own rule, a cell is partly crystallised if its cations' strongest Bragg peak is over half a perfect crystal's. Glassy ones have 0.15 to 0.4 of it, and some lie between.", "The hybrid's gaps of these glasses can miss those of real films by about 2 eV either way. Silica's is 9.9 eV against a measured 8.9 (Afanas'ev and Stesmans, 2000).", "The quick quench leaves defects in some films, such as molecules of water, or silicon with under four anions."], "this_stack": {"electron_barrier_ev": 2.338, "hole_barrier_ev": 0.106, "r2scan_gap_at_one_k_point_ev": 0.761}, "mean_of_all_stacks": {"electron_barrier_ev": 2.661, "hole_barrier_ev": -0.219, "percent_with_a_gap": 62.5}, "partly_crystallised": false, "strongest_bragg_peak_of_the_cations": 0.306, "closest_pair_across_without_hydrogen": {"atoms": "Se–O", "angstrom": 3.03}, "hydrogens_on_no_anion": 0, "oxygens_with_two_or_more_hydrogens": 0, "quench_ps": 14.7, "structure_from_learned_potential": {"lattice_angstrom": [[11.424, 0.0, 0.0], [-5.712, 9.894, 0.0], [0.0, 0.0, 28.098]], "sites_fractional": [["W", 0.1832, 0.6607, 0.0576], ["Se", 0.8499, 0.3275, 0.9995], ["Se", 0.8509, 0.3265, 0.1169], ["W", 0.3516, 0.9935, 0.0567], ["Se", 0.0169, 0.6591, 0.9982], ["Se", 0.018, 0.6622, 0.1173], ["W", 0.1838, 0.1614, 0.0565], ["Se", 0.8504, 0.8273, 0.9979], ["Se", 0.851, 0.8285, 0.1163], ["W", 0.3504, 0.494, 0.0573], ["Se", 0.017, 0.1613, 0.9973], ["Se", 0.0176, 0.1605, 0.1155], ["W", 0.5162, 0.8264, 0.0567], ["Se", 0.1841, 0.4945, 0.9982], ["Se", 0.184, 0.4943, 0.1168], ["W", 0.5178, 0.329, 0.0578], ["Se", 0.1838, 0.9932, 0.9976], ["Se", 0.1842, 0.9929, 0.1142], ["W", 0.6844, 0.6614, 0.0574], ["Se", 0.3519, 0.3278, 0.9983], ["Se", 0.3495, 0.327, 0.1165], ["W", 0.8508, 0.9944, 0.0566], ["Se", 0.5176, 0.6597, 0.9979], ["Se", 0.5171, 0.6608, 0.1162], ["W", 0.6837, 0.1602, 0.0574], ["Se", 0.3495, 0.8259, 0.9977], ["Se", 0.3509, 0.8274, 0.1162], ["W", 0.852, 0.4954, 0.0583], ["Se", 0.5187, 0.1633, 0.9988], ["Se", 0.5169, 0.1609, 0.1158], ["W", 0.0158, 0.8254, 0.0568], ["Se", 0.686, 0.4949, 0.9994], ["Se", 0.6841, 0.495, 0.1169], ["W", 0.0181, 0.3276, 0.0573], ["Se", 0.6832, 0.994, 0.9978], ["Se", 0.683, 0.9925, 0.1155], ["Ba", 0.8541, 0.679, 0.5733], ["O", 0.3639, 0.5455, 0.6636], ["O", 0.4161, 0.444, 0.3273], ["Ba", 0.5233, 0.6156, 0.3941], ["Ba", 0.4743, 0.3065, 0.5167], ["Ba", 0.1901, 0.9502, 0.4731], ["Ba", 0.7507, 0.8196, 0.2743], ["O", 0.8647, 0.0374, 0.2203], ["Ba", 0.3222, 0.6066, 0.2838], ["Ba", 0.4283, 0.9475, 0.7433], ["O", 0.8797, 0.7452, 0.787], ["Ba", 0.2197, 0.9001, 0.6233], ["O", 0.3913, 0.7286, 0.36], ["O", 0.7168, 0.6858, 0.6809], ["O", 0.9275, 0.4404, 0.5372], ["O", 0.5692, 0.4824, 0.5862], ["Ba", 0.8046, 0.6902, 0.8713], ["O", 0.1759, 0.3659, 0.3849], ["Ba", 0.1278, 0.128, 0.5787], ["O", 0.9537, 0.6312, 0.7021], ["O", 0.0817, 0.7621, 0.3806], ["Zr", 0.8702, 0.2995, 0.5895], ["O", 0.0152, 0.674, 0.8758], ["O", 0.0033, 0.3556, 0.4411], ["Ba", 0.3349, 0.5781, 0.7622], ["Zr", 0.1307, 0.5867, 0.5494], ["O", 0.5051, 0.3978, 0.689], ["Ba", 0.4954, 0.2726, 0.3926], ["O", 0.433, 0.0219, 0.8942], ["Ba", 0.7153, 0.8535, 0.7745], ["O", 0.8577, 0.0687, 0.409], ["O", 0.1561, 0.4202, 0.8455], ["Ba", 0.0522, 0.6226, 0.7868], ["O", 0.4629, 0.0791, 0.4514], ["O", 0.3208, 0.7157, 0.5778], ["O", 0.527, 0.6525, 0.8274], ["Ba", 0.9795, 0.2915, 0.2403], ["O", 0.0495, 0.6568, 0.6022], ["O", 0.1555, 0.7158, 0.4968], ["O", 0.5353, 0.2194, 0.745], ["O", 0.3823, 0.4219, 0.4581], ["O", 0.7371, 0.2508, 0.2434], ["Zr", 0.5451, 0.56, 0.6481], ["O", 0.9773, 0.9093, 0.6145], ["O", 0.9143, 0.819, 0.491], ["Ba", 0.8532, 0.6434, 0.4307], ["Ba", 0.123, 0.0584, 0.224], ["Ba", 0.5051, 0.8517, 0.8655], ["O", 0.6663, 0.4027, 0.3217], ["O", 0.5797, 0.8417, 0.4792], ["Ba", 0.48, 0.9611, 0.5355], ["Ba", 0.7747, 0.9403, 0.6464], ["Ba", 0.5296, 0.0323, 0.2251], ["Zr", 0.9452, 0.2523, 0.3779], ["O", 0.4724, 0.9565, 0.6377], ["O", 0.2238, 0.3144, 0.257], ["Ba", 0.5927, 0.2249, 0.8355], ["Ba", 0.1785, 0.6276, 0.414], ["O", 0.9373, 0.376, 0.3207], ["O", 0.8992, 0.1416, 0.5837], ["Ba", 0.7627, 0.2847, 0.4735], ["O", 0.0748, 0.4348, 0.6128], ["Ba", 0.3772, 0.4506, 0.8774], ["O", 0.0104, 0.1717, 0.3233], ["O", 0.2665, 0.137, 0.6685], ["O", 0.2507, 0.1359, 0.3537], ["O", 0.529, 0.8057, 0.7083], ["O", 0.3561, 0.1003, 0.2388], ["O", 0.6748, 0.209, 0.562], ["O", 0.5439, 0.0855, 0.3175], ["O", 0.5691, 0.7391, 0.6087], ["O", 0.1631, 0.697, 0.2581], ["O", 0.7512, 0.226, 0.3835], ["Ba", 0.983, 0.953, 0.3704], ["Zr", 0.2248, 0.2828, 0.3286], ["Ba", 0.5526, 0.2302, 0.6359], ["O", 0.0065, 0.8812, 0.2835], ["Zr", 0.7193, 0.2677, 0.3138], ["Ba", 0.4991, 0.3634, 0.2504], ["Ba", 0.5749, 0.967, 0.3987], ["O", 0.7607, 0.7328, 0.361], ["Ba", 0.0684, 0.1813, 0.8135], ["Ba", 0.0111, 0.8885, 0.7152], ["O", 0.1268, 0.1642, 0.4864], ["O", 0.3071, 0.7861, 0.8103], ["Ba", 0.7245, 0.5176, 0.7414], ["Ba", 0.2704, 0.9345, 0.3159], ["O", 0.2377, 0.1721, 0.8754], ["Ba", 0.4672, 0.6291, 0.5283], ["O", 0.0604, 0.4416, 0.7216], ["Zr", 0.4178, 0.7538, 0.647], ["O", 0.2794, 0.3209, 0.7594], ["O", 0.8546, 0.9486, 0.8614], ["Ba", 0.1409, 0.306, 0.6775], ["Ba", 0.8391, 0.9853, 0.4946], ["Ba", 0.1943, 0.9172, 0.8536], ["O", 0.6318, 0.0283, 0.8021], ["O", 0.6043, 0.4306, 0.8855], ["O", 0.3086, 0.0602, 0.5525], ["Ba", 0.9819, 0.4485, 0.8877], ["O", 0.9233, 0.074, 0.7251], ["O", 0.8192, 0.3436, 0.6534], ["Zr", 0.3554, 0.2139, 0.7313], ["O", 0.2094, 0.4798, 0.5123], ["O", 0.7253, 0.6056, 0.2338], ["O", 0.8372, 0.3886, 0.8113], ["O", 0.2382, 0.0361, 0.767], ["O", 0.2366, 0.7126, 0.6823], ["Ba", 0.9188, 0.6298, 0.3003], ["Zr", 0.1812, 0.3444, 0.4613], ["Ba", 0.8107, 0.2328, 0.7416], ["Zr", 0.0466, 0.5531, 0.6667], ["O", 0.6592, 0.4262, 0.4575], ["O", 0.5172, 0.7846, 0.2334], ["H", 0.1584, 0.7255, 0.2263], ["H", 0.5166, 0.7553, 0.2012], ["H", 0.818, 0.0178, 0.1903], ["H", 0.7534, 0.6158, 0.2011], ["H", 0.2179, 0.1589, 0.9089], ["H", 0.6071, 0.408, 0.9183], ["H", 0.8434, 0.9909, 0.8893], ["H", 0.4268, 0.0581, 0.9243]]}, "structure_after_r2scan": {"lattice_angstrom": [[11.424, 0.0, 0.0], [-5.712, 9.894, 0.0], [0.0, 0.0, 28.098]], "sites_fractional": [["W", 0.2243, 0.6434, 0.0555], ["Se", 0.8911, 0.3091, 0.9973], ["Se", 0.8921, 0.3102, 0.1153], ["W", 0.392, 0.9787, 0.0553], ["Se", 0.0583, 0.6441, 0.9958], ["Se", 0.0587, 0.645, 0.1152], ["W", 0.2248, 0.1433, 0.0553], ["Se", 0.8918, 0.811, 0.9956], ["Se", 0.8921, 0.8116, 0.115], ["W", 0.3918, 0.4777, 0.0554], ["Se", 0.058, 0.1441, 0.9959], ["Se", 0.0584, 0.1441, 0.1143], ["W", 0.5582, 0.8099, 0.0551], ["Se", 0.2251, 0.4776, 0.9956], ["Se", 0.2257, 0.4778, 0.1153], ["W", 0.5593, 0.3115, 0.056], ["Se", 0.2248, 0.977, 0.9956], ["Se", 0.2253, 0.9768, 0.1148], ["W", 0.7253, 0.6444, 0.0554], ["Se", 0.3918, 0.3103, 0.9962], ["Se", 0.391, 0.3102, 0.1152], ["W", 0.8913, 0.9773, 0.0554], ["Se", 0.5584, 0.6437, 0.9956], ["Se", 0.5584, 0.6439, 0.1148], ["W", 0.724, 0.1434, 0.056], ["Se", 0.391, 0.8111, 0.996], ["Se", 0.3917, 0.8105, 0.1144], ["W", 0.8923, 0.4778, 0.056], ["Se", 0.5595, 0.1456, 0.9963], ["Se", 0.558, 0.145, 0.1153], ["W", 0.0581, 0.8106, 0.055], ["Se", 0.7267, 0.478, 0.9962], ["Se", 0.7258, 0.4785, 0.1154], ["W", 0.0599, 0.3115, 0.0555], ["Se", 0.7246, 0.9776, 0.9959], ["Se", 0.7237, 0.9758, 0.1148], ["Ba", 0.8332, 0.7009, 0.5854], ["O", 0.3403, 0.5606, 0.6627], ["O", 0.4151, 0.4161, 0.334], ["Ba", 0.5478, 0.5935, 0.3977], ["Ba", 0.4768, 0.3197, 0.5131], ["Ba", 0.1927, 0.9694, 0.4767], ["Ba", 0.777, 0.8478, 0.2737], ["O", 0.9056, 0.0475, 0.2075], ["Ba", 0.3431, 0.5982, 0.2902], ["Ba", 0.4059, 0.9618, 0.7414], ["O", 0.8631, 0.7601, 0.788], ["Ba", 0.2046, 0.9164, 0.6239], ["O", 0.396, 0.715, 0.3655], ["O", 0.7032, 0.7024, 0.6772], ["O", 0.9099, 0.4584, 0.5326], ["O", 0.545, 0.4926, 0.5881], ["Ba", 0.7745, 0.699, 0.87], ["O", 0.164, 0.3475, 0.386], ["Ba", 0.123, 0.1554, 0.581], ["O", 0.9414, 0.658, 0.7001], ["O", 0.0731, 0.7503, 0.3844], ["Zr", 0.8495, 0.3217, 0.5878], ["O", 0.9891, 0.6867, 0.8809], ["O", 0.9883, 0.3522, 0.4384], ["Ba", 0.3138, 0.6015, 0.7578], ["Zr", 0.1156, 0.5992, 0.5492], ["O", 0.4807, 0.4193, 0.692], ["Ba", 0.4971, 0.2495, 0.3837], ["O", 0.4108, 0.036, 0.8975], ["Ba", 0.6941, 0.8686, 0.7732], ["O", 0.8488, 0.0565, 0.41], ["O", 0.111, 0.4091, 0.8512], ["Ba", 0.025, 0.6371, 0.7865], ["O", 0.4592, 0.0849, 0.4546], ["O", 0.304, 0.7329, 0.578], ["O", 0.5092, 0.6734, 0.8256], ["Ba", 0.999, 0.2985, 0.243], ["O", 0.0332, 0.6732, 0.601], ["O", 0.1427, 0.723, 0.4947], ["O", 0.5173, 0.2348, 0.743], ["O", 0.3702, 0.4353, 0.4633], ["O", 0.739, 0.1827, 0.2422], ["Zr", 0.5238, 0.5772, 0.6481], ["O", 0.9655, 0.9391, 0.6181], ["O", 0.9059, 0.8227, 0.4972], ["Ba", 0.8903, 0.6327, 0.4539], ["Ba", 0.1359, 0.0546, 0.2248], ["Ba", 0.4752, 0.8605, 0.8644], ["O", 0.6638, 0.3747, 0.3073], ["O", 0.5793, 0.8629, 0.4855], ["Ba", 0.479, 0.9796, 0.539], ["Ba", 0.7566, 0.961, 0.6465], ["Ba", 0.503, 0.9991, 0.226], ["Zr", 0.9359, 0.238, 0.377], ["O", 0.4573, 0.973, 0.6401], ["O", 0.2294, 0.3062, 0.2603], ["Ba", 0.5668, 0.2336, 0.8334], ["Ba", 0.1834, 0.6227, 0.4164], ["O", 0.9251, 0.3544, 0.3187], ["O", 0.8739, 0.1604, 0.5837], ["Ba", 0.7454, 0.2765, 0.4697], ["O", 0.0548, 0.4505, 0.6117], ["Ba", 0.3499, 0.4456, 0.8622], ["O", 0.0035, 0.1531, 0.3234], ["O", 0.2448, 0.1554, 0.6719], ["O", 0.2413, 0.1136, 0.3538], ["O", 0.5077, 0.8149, 0.7092], ["O", 0.3794, 0.1255, 0.2172], ["O", 0.6562, 0.2361, 0.5612], ["O", 0.5232, 0.0631, 0.3146], ["O", 0.5516, 0.756, 0.6093], ["O", 0.1661, 0.6675, 0.2649], ["O", 0.7359, 0.2054, 0.3797], ["Ba", 0.9742, 0.9346, 0.3763], ["Zr", 0.2188, 0.2645, 0.3318], ["Ba", 0.5281, 0.2505, 0.6352], ["O", 0.0222, 0.8724, 0.2832], ["Zr", 0.7113, 0.234, 0.3079], ["Ba", 0.4975, 0.3723, 0.2475], ["Ba", 0.5677, 0.9507, 0.4023], ["O", 0.767, 0.7232, 0.3524], ["Ba", 0.0403, 0.1809, 0.8138], ["Ba", 0.9979, 0.9133, 0.7152], ["O", 0.1167, 0.1709, 0.489], ["O", 0.2813, 0.7951, 0.8095], ["Ba", 0.7095, 0.5354, 0.7384], ["Ba", 0.245, 0.8973, 0.3214], ["O", 0.2118, 0.1707, 0.8812], ["Ba", 0.4497, 0.6398, 0.5289], ["O", 0.0391, 0.4604, 0.7221], ["Zr", 0.3982, 0.7689, 0.6461], ["O", 0.2727, 0.3432, 0.7688], ["O", 0.8344, 0.9593, 0.8647], ["Ba", 0.1203, 0.3238, 0.6785], ["Ba", 0.836, 0.9934, 0.4992], ["Ba", 0.1688, 0.9272, 0.8538], ["O", 0.6074, 0.0411, 0.8021], ["O", 0.5789, 0.4372, 0.8882], ["O", 0.3012, 0.0834, 0.5556], ["Ba", 0.9428, 0.4508, 0.8869], ["O", 0.9062, 0.0968, 0.7272], ["O", 0.8041, 0.3732, 0.6522], ["Zr", 0.3392, 0.235, 0.7335], ["O", 0.1877, 0.4884, 0.5113], ["O", 0.7144, 0.6219, 0.2294], ["O", 0.8086, 0.4051, 0.8099], ["O", 0.2234, 0.0578, 0.7699], ["O", 0.2191, 0.7277, 0.6823], ["Ba", 0.8947, 0.6134, 0.3098], ["Zr", 0.1695, 0.3484, 0.4625], ["Ba", 0.7897, 0.2503, 0.7397], ["Zr", 0.0266, 0.5699, 0.6655], ["O", 0.6507, 0.4302, 0.4464], ["O", 0.5295, 0.7706, 0.233], ["H", 0.1456, 0.6882, 0.2338], ["H", 0.5489, 0.7236, 0.2084], ["H", 0.8245, 0.0513, 0.2017], ["H", 0.7747, 0.6372, 0.203], ["H", 0.1684, 0.1663, 0.911], ["H", 0.5535, 0.3931, 0.9186], ["H", 0.8193, 0.0044, 0.891], ["H", 0.3898, 0.0942, 0.9161]]}, "definitions": "The barrier for holes is the channel's valence edge less the insulator's, and that for electrons is the insulator's conduction edge less the channel's. By our own rule, the glass's valence edge passes over one filled level for every 20 anions, which in oxides usually puts it 0.2 to 0.7 eV under the highest, and with nitrogen can put it further. Its conduction edge passes over up to as many empty levels that are spread over fewer than ten atoms.", "run_times": ["r²SCAN and HSE06 on the channel in our DFT code, 2 runs (3 to 12 atoms): 24 to 45 s each on 16 vCPUs (AMD EPYC, Intel Xeon).", "melt, quench and vibrations of the glass with PET-MAD, 6 runs (88 atoms): 732 to 1,873 s each on 4 vCPUs (AMD EPYC, Intel Xeon).", "r²SCAN relaxation of the glass in our DFT code, 6 runs (88 atoms): 224 to 3,549 s each on 16 vCPUs (AMD EPYC, Intel Xeon).", "levels of the glass in our DFT code, once with HSE06 and twice with dielectric-dependent PBE0, 6 runs (88 atoms): 292 to 3,812 s each on 16 vCPUs (AMD EPYC, Intel Xeon).", "melt and quench of the film with PET-MAD, 16 runs (122 atoms): 1,256 to 3,727 s each on 4 vCPUs (AMD EPYC).", "relaxation of the sheet on the film with PET-MAD and D3, 16 runs (158 atoms): 261 to 761 s each on 4 vCPUs (AMD EPYC, Intel Xeon).", "r²SCAN+rVV10 relaxation of the stack in our DFT code, 16 runs (158 atoms): 106 to 368 s each on 16 vCPUs (AMD EPYC, Intel Xeon)."]}